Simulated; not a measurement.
{"material": "amorphous Ti₈₆Ta₁₄ oxide", "family": "amorphous high-κ oxides", "design": {"base": "Ti", "second": "Ta", "second_percent": 14, "third": null, "third_percent": 0, "fourth": null, "fourth_percent": 0, "nitrogen": 0}, "nominal_atomic_percent": {"O": 67.43, "Ta": 4.56, "Ti": 28.01}, "method": "One cell of this glass, which learned potentials quenched from the melt and DFT then relaxed. One cell's values scatter about the glass's. Springs kept the hot anions from pairing. So fast a quench leaves more disorder than a real glass has, and the composition may really crystallise or unmix. VASP then calculated the cells in r²SCAN+rVV10 at one k-point, without spin. A cell counts as relaxed if no force is over 0.15 eV/Å. A learned potential proposes how the ions follow a strain or a field, and directions in which it slides are pinned. That can leave one cell's modulus a fifth too high. The moduli are Voigt's averages, an upper bound. Neighbours are counted within 1.32 times the cation's usual distance to its three nearest anions, and their means are over the cations. The mean bond length averages each kind of bond's median. The formation energy is from the elements' crystals and molecules, whose runs had their own cutoff and k-meshes, with no correction. The electrons' responses are plain r²SCAN's. The spectrum is of independent electrons on a finer mesh, with the empty bands raised by HSE06's shift. Tauc's line is fitted where α is 30,000 to 200,000 per cm, and no gap is given where it ends well below the cells' lowest transitions. The index is at 633 nm, from ε∞ in a finite field, with that spectrum's dispersion.", "check_against_measurements": {"summary": "Against measurements on dense films and bulk glasses of oxides and oxynitrides, this method's mean error, and its root-mean-square error in a change, were: density 1% low and 5% (45 cases); Young's modulus 18% low and 21% (29 cases); index 1% high and 3% (34 cases); dielectric constant κ 3% low and 37% (76 cases); Tauc gap 13% low and 23% (31 cases, and 1 with no value). Over amorphous materials of all sorts, they were 1% high and 2% for 50 bond lengths, and 1% high and 13% for 53 coordination numbers. No formation energy or thermal conductivity was compared.", "properties": {"density": {"bar": "met", "least_change_taken_as_resolved": "12%"}, "Young's modulus": {"bar": "missed, with an error in a change of 21% (23% among films), against a bar of 11% and 64% for predicting no change", "least_change_taken_as_resolved": "26%"}, "refractive index": {"bar": "missed, with an error in a change of 4.1% among films, against a bar of 3.5% and 19% for predicting no change", "least_change_taken_as_resolved": "7%"}, "dielectric constant κ": {"bar": "missed, with an error in a change of 37% (45% among films), against a bar of 15% and 90% for predicting no change", "least_change_taken_as_resolved": "57%"}, "Tauc gap": {"bar": "missed, with an error in a change of 23%, against a bar of 9% and 39% for predicting no change", "least_change_taken_as_resolved": "26%"}, "mean bond length": {"bar": "missed, with an error in a change of 2.7% among films, against a bar of 2% and 22% for predicting no change", "least_change_taken_as_resolved": "4%"}, "mean coordination number": {"bar": "missed, with an error in a change of 13% (15% among films), against a bar of 10% and 69% for predicting no change", "least_change_taken_as_resolved": "17%"}}}, "atoms_in_the_cell": {"O": 66, "Ta": 4, "Ti": 28}, "density_g_per_cm3": 4.526, "youngs_modulus_gpa": 114.836, "mean_coordination": 5.5, "mean_bond_length_angstrom": 1.928, "formation_energy_ev_per_atom": -3.255, "static_dielectric_constant": 31.908, "refractive_index": 2.379, "tauc_gap_ev": 4.07, "bulk_modulus_gpa": 106.617, "shear_modulus_gpa": 43.483, "electronic_dielectric_constant": 5.327, "hse06_gap_between_levels_at_gamma_ev": 3.965, "failures": [], "structure_from_the_learned_potential": {"cubic_cell_side_angstrom": 10.43, "positions_angstrom": {"O": [[0.342, 9.808, 4.037], [4.376, 9.52, 8.087], [1.508, 7.788, 2.082], [5.769, 1.739, 4.719], [8.914, 0.0, 5.744], [1.606, 4.166, 4.789], [3.405, 6.417, 3.734], [3.645, 2.126, 7.285], [8.522, 2.531, 4.792], [6.979, 3.034, 2.527], [3.288, 9.376, 3.512], [5.135, 9.79, 0.091], [4.622, 1.134, 2.262], [5.801, 9.698, 3.835], [5.039, 3.169, 0.446], [1.533, 1.185, 2.413], [0.793, 0.796, 9.244], [7.433, 9.332, 1.305], [1.237, 5.899, 6.793], [8.637, 10.049, 9.458], [0.41, 5.545, 1.24], [5.809, 7.511, 9.253], [1.476, 3.112, 0.327], [3.332, 7.585, 0.042], [8.539, 4.773, 1.204], [3.1, 5.269, 0.973], [1.446, 5.851, 9.216], [1.641, 0.046, 6.476], [9.593, 2.088, 0.368], [3.536, 5.179, 6.164], [4.504, 8.042, 5.77], [0.499, 2.077, 4.989], [7.692, 6.995, 0.128], [3.529, 7.309, 7.798], [0.028, 5.911, 4.352], [4.229, 0.083, 5.877], [6.206, 6.228, 7.127], [0.041, 3.386, 2.833], [6.928, 4.544, 9.492], [9.266, 7.818, 5.559], [5.203, 7.664, 1.993], [3.328, 1.593, 10.216], [6.965, 1.492, 0.408], [2.98, 1.81, 4.625], [9.876, 4.142, 9.354], [5.791, 5.262, 1.645], [1.734, 8.064, 5.672], [1.899, 9.055, 8.62], [8.704, 0.775, 2.765], [7.055, 8.884, 7.188], [3.729, 4.414, 8.831], [5.964, 3.476, 6.454], [6.524, 0.956, 7.652], [10.403, 10.1, 0.904], [8.146, 4.879, 4.426], [6.617, 7.158, 4.349], [9.953, 9.231, 7.628], [3.273, 3.581, 2.715], [9.024, 1.73, 7.79], [8.92, 7.382, 2.593], [2.444, 9.921, 0.779], [8.87, 6.413, 8.199], [9.672, 4.328, 6.55], [1.184, 2.898, 7.592], [0.002, 7.687, 10.32], [5.431, 4.632, 4.153]], "Ta": [[8.187, 10.407, 7.606], [4.943, 8.099, 3.849], [8.477, 6.743, 4.283], [8.512, 0.44, 0.941]], "Ti": [[1.632, 9.45, 2.55], [10.256, 5.332, 8.008], [9.277, 6.641, 0.989], [0.189, 9.333, 9.398], [6.185, 8.263, 0.592], [6.848, 3.24, 4.226], [3.324, 3.606, 10.332], [5.242, 1.638, 6.6], [9.939, 3.948, 4.853], [4.188, 5.141, 2.62], [1.856, 2.717, 3.447], [10.303, 2.402, 8.779], [4.419, 0.574, 4.004], [2.087, 1.842, 6.381], [3.04, 9.168, 6.756], [1.825, 6.594, 0.505], [10.122, 3.786, 1.096], [0.198, 9.065, 5.796], [5.305, 5.036, 5.964], [1.512, 1.177, 0.511], [5.499, 8.046, 7.459], [5.094, 1.223, 0.59], [9.531, 0.984, 4.36], [2.815, 5.731, 7.882], [3.404, 9.17, 9.78], [1.78, 5.964, 4.999], [6.729, 3.998, 0.888], [7.17, 6.142, 8.858]]}}, "structure_relaxed_by_dft": {"cubic_cell_side_angstrom": 10.461, "positions_angstrom": {"O": [[0.358, 9.837, 4.053], [4.367, 9.543, 8.103], [1.516, 7.814, 2.085], [5.789, 1.752, 4.732], [8.951, 0.007, 5.756], [1.62, 4.183, 4.777], [3.439, 6.433, 3.754], [3.673, 2.163, 7.289], [8.562, 2.536, 4.788], [7.01, 3.061, 2.527], [3.299, 9.397, 3.534], [5.135, 9.818, 0.093], [4.635, 1.121, 2.275], [5.813, 9.717, 3.875], [5.054, 3.17, 0.462], [1.541, 1.168, 2.423], [0.799, 0.815, 9.28], [7.464, 9.367, 1.297], [1.259, 5.881, 6.803], [8.663, 10.085, 9.481], [0.394, 5.56, 1.214], [5.828, 7.564, 9.277], [1.482, 3.11, 0.368], [3.339, 7.6, 0.046], [8.56, 4.784, 1.179], [3.092, 5.299, 0.995], [1.438, 5.927, 9.23], [1.653, 0.039, 6.494], [9.602, 2.112, 0.354], [3.568, 5.191, 6.197], [4.509, 8.097, 5.795], [0.514, 2.089, 4.987], [7.687, 7.008, 0.14], [3.542, 7.318, 7.836], [0.025, 5.921, 4.374], [4.232, 0.105, 5.893], [6.205, 6.258, 7.162], [0.041, 3.404, 2.838], [6.924, 4.569, 9.52], [9.294, 7.838, 5.562], [5.24, 7.697, 2.012], [3.337, 1.602, 10.273], [6.978, 1.495, 0.414], [2.986, 1.825, 4.624], [9.946, 4.151, 9.365], [5.788, 5.272, 1.645], [1.727, 8.079, 5.707], [1.894, 9.074, 8.656], [8.751, 0.796, 2.762], [7.082, 8.909, 7.222], [3.688, 4.409, 8.894], [6.005, 3.504, 6.459], [6.546, 0.952, 7.653], [10.43, 10.151, 0.881], [8.168, 4.884, 4.437], [6.626, 7.155, 4.373], [9.979, 9.264, 7.647], [3.287, 3.565, 2.684], [9.044, 1.737, 7.8], [8.935, 7.389, 2.596], [2.439, 9.937, 0.778], [8.888, 6.432, 8.246], [9.715, 4.351, 6.577], [1.188, 2.88, 7.582], [10.437, 7.727, 10.36], [5.448, 4.629, 4.159]], "Ta": [[8.22, 10.428, 7.615], [4.96, 8.097, 3.869], [8.506, 6.75, 4.288], [8.541, 0.452, 0.935]], "Ti": [[1.659, 9.485, 2.588], [10.294, 5.364, 8.043], [9.29, 6.657, 0.978], [0.183, 9.367, 9.431], [6.211, 8.294, 0.596], [6.885, 3.248, 4.233], [3.321, 3.617, 10.414], [5.274, 1.673, 6.615], [9.971, 3.96, 4.874], [4.202, 5.136, 2.636], [1.863, 2.719, 3.446], [10.334, 2.403, 8.776], [4.461, 0.567, 4.027], [2.112, 1.832, 6.39], [3.044, 9.193, 6.773], [1.822, 6.624, 0.529], [10.141, 3.788, 1.098], [0.188, 9.083, 5.819], [5.33, 5.063, 5.972], [1.53, 1.172, 0.517], [5.511, 8.08, 7.483], [5.108, 1.22, 0.6], [9.574, 0.989, 4.364], [2.822, 5.741, 7.918], [3.41, 9.179, 9.811], [1.789, 5.977, 5.015], [6.735, 4.004, 0.886], [7.178, 6.169, 8.888]]}}, "run_times": ["melt and quench on the learned potential PET-MAD-S 1.6 (with VASP's single points, to correct its pressure), 6 runs (98 to 102 atoms): 5,553 to 7,510 s each on 4 vCPUs (AMD EPYC).", "r²SCAN+rVV10 relaxation in VASP, 6 runs (98 to 102 atoms): 396 to 2,105 s each on 16 vCPUs (AMD EPYC, Intel Xeon).", "r²SCAN response to a field in VASP, 4 runs (98 to 102 atoms): 1,494 to 2,271 s each on 16 vCPUs (AMD EPYC).", "r²SCAN+rVV10 force constants in VASP, 4 runs (98 to 102 atoms): 1,057 to 3,202 s each on 16 vCPUs (AMD EPYC, Intel Xeon).", "r²SCAN+rVV10 elastic constants in VASP, 6 runs (98 to 102 atoms): 1,359 to 3,155 s each on 16 vCPUs (AMD EPYC, Intel Xeon).", "HSE06 levels in VASP, 4 runs (98 to 102 atoms): 183 to 403 s each on 16 vCPUs (AMD EPYC, Intel Xeon).", "r²SCAN optical spectrum in VASP, 4 runs (98 to 102 atoms): 613 to 1,043 s each on 16 vCPUs (AMD EPYC, Intel Xeon)."]}